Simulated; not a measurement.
{"formula": "Mg3MoN4", "space_group": "Pmn2_1", "property": "point defect", "of": {"defect": "Dy on Mg's site", "site": ["Mg", "2a", 0, 0.1612, 0]}, "method": {"name": "HSE06 supercell at one k-point, with the atoms held where r²SCAN left them after a search in PBEsol, and corrected for its size, with the 4f electrons of Dy held in the core, as many as Dy³⁺ has", "program": "VASP 6.6.1, with our DFT code for the band gap and the permittivities, and pydefect 0.10.1 for the correction", "known_error": "This sort of defect wasn't checked systematically, but donors' levels deeper than 0.1 eV were 0.3 eV from measured ones on average, and anion vacancies' 0.5 eV; any level at which the 4f shell of Dy gains or loses an electron is missing, and so is any charge that needs one."}, "notes": ["Charges from +1 to −1 were calculated, in a supercell of 64 atoms whose images lie 10.3 Å apart. There, at one mean-value k-point, away from Γ, VASP relaxed twelve defect structures with PBEsol, and then, with r²SCAN, the best at each charge that the defect held. A relaxation stops, often at its first step in the second functional, once it is predicted to gain under 4 meV more in the first or 8 meV in the second, and that gain is counted. One that runs out of steps may have up to 50 meV left. The size correction (after Kumagai and Oba) uses a static permittivity of 8.6 to 10.8 by axis. Of two sites it is on the one that is lowest at a charge of +1, by 0.11 eV in PBEsol. Its other charges were started only there, and on another site its levels may differ.", "Only the nearest neighbours are listed, so longer bonds may be left out.", "The remaining notes are on the crystal's structure and ground state.", "The gap in r²SCAN is typically 20 to 30% too narrow, by our tests."], "caution": "Some of these results are doubtful; see the notes after them.", "structure": {"cell": {"a": 6.726, "b": 5.816, "c": 5.229}, "sites": [["Mg", "2a", 0, 0.1612, 0], ["Mg", "4b", 0.2476, 0.3309, 0.4993], ["Mo", "2a", 0, 0.8293, 0.4906], ["N", "2a", 0, 0.1351, 0.5969], ["N", "2a", 0, 0.8266, 0.1381], ["N", "4b", 0.2305, 0.6774, 0.5976]], "relaxed_in": "r²SCAN", "starting_structure": "a calculated one from the Materials Project"}, "values": {"host_band_gap_eV": 4.25, "stable_charges": [1, 0], "further_charges_may_be_stable": true, "transition_levels": [{"charges": "+1/0", "above_valence_band_eV": 3.46, "below_conduction_band_eV": 0.8}]}, "ground_state": {"method": "r²SCAN", "program": "our DFT code", "energy_above_hull_meV_per_atom": 0, "magnetic_order": "none"}, "notes_on_the_results": {"notes": ["VASP then ran HSE06 on three of the defect's structures and on the perfect cell, with the atoms held. Those are the states that were stable in r²SCAN or might become so, and the hybrid hasn't tested any other charge. The valence-band top is the perfect cell's highest level, moved by r²SCAN's step from its k-point to the true top, and the gap of 4.3 eV is HSE06's by our DFT code.", "As the Fermi level rises through the gap, the defect's charge goes from +1 to 0. (+1/0) lies 3.46 eV above the valence-band top and 0.80 eV below the conduction-band bottom. No negative state was found to be stable in the gap (but no starting structure put a second electron into the first one's distortion).", "Counting from the valence-band top, the study from r²SCAN's energies, in the same gap, has (+1/0) at 3.14 eV. That study's energy at a charge of 0 isn't plain r²SCAN's, whose self-interaction tends to spread a carrier. The trapped electron's energy is taken from its orbital, as calculated in the same structure without that carrier.", "At a charge of +1, it has 4 N at 2.23 to 2.27 Å, where Mg had 4 N at 2.08 to 2.11 Å. At a charge of 0, with one unpaired electron and 73% of the atoms' spin on one Mo, it has 5 N at 2.18 to 2.63 Å, where Mg had 4 N at 2.08 to 2.11 Å, and lies 0.3 Å off the site.", "With self-interaction taken out, the study in r²SCAN traps an electron 1.12 eV from the conduction-band bottom, at a charge of 0. Methods can differ by half an eV or more on such a carrier, even on one structure.", "The 4f electrons of Dy are held in the core, so any band edge, level or trapping that they would bring is left out. At a charge of −1 the extra electrons spread widely from each of the search's usual starting structures that settled in PBEsol, whose conduction band lies too low. So four distorted starting structures were relaxed again at a k-point where that band lies 0.12 eV higher. None gave a settled structure with those electrons localised in the gap. A DX centre isn't ruled out.", "HSE06 often makes so wide a gap too narrow, by a few tenths of an eV or, in the widest, by over 2 eV, so levels may lie further from one edge or both than is given, and one just inside the true gap may be missed.", "The remaining notes are on the crystal's structure and ground state.", "Learned potentials relaxed some other structures of this formula and put them higher, and DFT didn't calculate them, so one may still be lower."]}, "run_times": {"this_property": ["Our DFT code, r²SCAN single point (16 atoms, 48 k-points): 7 s on 4 vCPUs (AMD EPYC 9R45).", "Our DFT code, HSE06 single point with band energies (16 atoms, 36 k-points, bands at 6 k-points): 66 s on 16 vCPUs (AMD EPYC).", "Our DFT code, r²SCAN single point with band energies (16 atoms, 108 k-points, bands at 4 k-points): 15 s on 4 vCPUs (AMD EPYC).", "Our DFT code, r²SCAN DFPT Γ-point phonons, permittivity and Born charges with their ground state (16 atoms, 48 k-points, further k-points of its own for the field's response): 91 s on 4 vCPUs (Intel Xeon 6975P-C).", "pydefect, finite-size charge corrections, 21 runs: 2 to 3 s each on 4 vCPUs, summing to 46 s.", "Its runs, timed or not, include those on the perfect crystal, and the semilocal search for the defect's structures."]}}